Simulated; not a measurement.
{"title": "Selective deposition: MoO₂Cl₂ [dichlorodioxomolybdenum] on a layer of the inhibitor SiMe₃(NMe₂) [(dimethylamino)trimethylsilane] on bare Mo(110)", "layer": {"each_molecule_binds_by": "SiMe₃(NMe₂) → SiC₅H₁₄N* + ½ H₂", "molecules_in_the_full_cell": 3, "molecules_per_nm2": 2.0, "note": "The layer is taken as given here, whether or not it would form and last at a process's temperature."}, "notation": "A star marks what is bound to the surface, and an inhibitor's group is written as its formula in square brackets.", "series": [{"series": "Selective deposition: MoO₂Cl₂ [dichlorodioxomolybdenum] on a layer of SiMe₃(NMe₂) [(dimethylamino)trimethylsilane] on each surface", "what_changes": "the surface"}, {"series": "Selective deposition: each precursor on a layer of SiMe₃(NMe₂) [(dimethylamino)trimethylsilane] on bare Mo(110)", "what_changes": "the precursor"}, {"series": "Selective deposition: MoO₂Cl₂ [dichlorodioxomolybdenum] on a layer of each inhibitor on bare Mo(110)", "what_changes": "the inhibitor"}], "method": {"slab": "The slab was cut from the bulk crystal, with 4 atomic layers. The lowest 2 are held at the bulk's places. Its pattern was then repeated in a wider cell. Learned potentials proposed the layer's packing. For this record DFT relaxed all but the 44 held atoms of the slab's 151 (Mo₈₈Si₃C₁₅H₄₂N₃), in a periodic cell of 12.96 by 13.34 Å at 117° (1.54 nm²) that is 27.5 Å high. Those atoms and that height are the full layer's.", "dft": "Plane-wave PAW DFT, with a cutoff of 540 eV (around which the plane waves fade out), a 2×2 mesh of k-points shifted from Γ by 0.5 and 0.5 of a step, Gaussian smearing of 0.2 eV and a dipole correction. Each gas is one molecule in a box, at the same cutoff. Structures were converged on r²SCAN+rVV10's own forces, to 0.05 eV/Å, or at worst 0.1, unless a doubt says otherwise, by our optimiser, in which a learned potential only chooses the next point. Each energy is then a single point with a search for lower electronic states, magnetic ones included. The values in optB88-vdW and rev-vdW-DF2 are such single points on r²SCAN+rVV10's structures, and not those methods' own minima or saddles.", "search": "The structures were proposed by the potential PET-MAD (PET-MAD-S 1.6, learned from r²SCAN without spin), with D3(BJ) added. For binding, the whole precursor was dropped on the layer from up to 32 starts, and the lowest were briefly annealed with the layer. A reaction's own start counts as bound too, unless the potential's way in to it has a hump that would hinder it. A lower start behind such a hump is noted, or listed as a reaction if it binds by over 1.8 eV. Each search's energies count from the lowest, in DFT, of a few forms of the layer alone, among them any lower one that it had itself made. These reactions were searched, unless a note says otherwise: the sort that is fastest on the clean face and up to two others, at the roomiest places that the layer leaves, and the likeliest of a few sorts of attack on the inhibitor. For each, the precursor was lowered into the layer from up to 32 starts, held with its bonds half made, and annealed. The lowest structures were climbed to saddles, or scanned along those bonds. Where the top was low, the precursor was also drawn back out by stages, to look for a higher point on its way in. DFT then converged the best path's top and its products, but didn't follow the path between them. A saddle has a negative curvature in DFT along the reacting bonds, and may have soft unstable motions besides. Where none was reached, the top is a structure that springs held, without the springs' energy, which can lie above or below the true saddle. Where the way in has a top too, the values are for the one whose free energy at 500 K is estimated to be higher, and each rate takes whichever is higher by its own method and temperature. A second learned potential also annealed some of the best structures, and its structure is used where DFT found that clearly lower. A lower pose or path, or another reaction altogether, may exist.", "states": "All of these are r²SCAN+rVV10's, unless a key names another method. An atom's number is its place in the cell, and a bonded neighbour is any atom within about 1.3 times the sum of the covalent radii, which at a saddle can be a mere contact. Energies count from the surface before the step, with any arriving gas far away. The dipole is the whole cell's, and is positive where its positive end is on top. The room above a site is the mean distance to the inhibitors' nearest heavy atom from points 1.5, 3 and 4.5 Å above it, each counted up to 6 Å. Positions are those of the precursor and the atoms that hold it, with the vacuum along +z.", "rates": "Rates are by transition-state theory, from each named method's energies on r²SCAN+rVV10's structures, with a value for each temperature. The spread is the range of the methods' logarithms. rev-vdW-DF2 and optB88-vdW are close kin, so their agreement shows little. Gases are ideal, with their translation, rigid rotation, symmetry number and spin. Vibrations from the clean face are r²SCAN+rVV10's harmonic ones for the same sort of state without the inhibitor, so they leave out any entropy that crowding takes. Estimated vibrations come from a rule of ours, which turns a gas's rigid motions into soft vibrations and is fitted to calculated ones, so their prefactors are only typical ones. On 919 calculated states, most of them outside that fit, it misses the free energy's thermal part by 12% on average (about 13-fold in a rate at 280 °C), and by far more with bulky ligands, so it's shifted to match a like calculated state where there is one. Every site is taken to cover 0.2 nm², to match the calculated one, to ignore its neighbours and to trap each molecule that strikes it while it's empty. Desorption follows from that by detailed balance. “At once” marks a constant over kT/h, about 10¹³ s⁻¹, where this theory fails and no spread is given. A reaction's rate is how fast an unreacted site is converted for good, if that were its only reaction. A product can fall back until its by-product leaves, or until a further step uses it up, which is assumed to take a second. Only the time that a site spends unreacted is counted, so a rate can exceed that step's. A reaction with no barrier, whose product lies below the bound molecule, is taken straight from the gas, with no wait as that molecule, so its rate is an upper limit. The rate includes the wait for a molecule, so it can't exceed the collisions, and methods that all reach that limit may still differ on the barrier. Tunnelling, other conformers and a weakly bound molecule's free gliding are left out, so the spread isn't the whole error. These are single steps on an ideal face, and not rates of growth."}, "known_errors": ["This method's transition states missed our check against measurements: r²SCAN+rVV10 put 18 of 19, mostly of small molecules on silicon and metals, lower against the gas than experiments do, and was off by 0.38 eV on average (76% of their mean size, or 3.7 decades in a rate at 250 °C), and rev-vdW-DF2 by 0.30 eV (59%). A second check judged r²SCAN+rVV10's mean errors by pass marks that we fixed beforehand. Its measurements are mostly of small molecules, and its desorptions mostly of weakly bound ones, near 200 K. The 55 free-energy barriers to desorption from metals were 22% off, mostly too high, which passes, but is no better than guessing one value for all (rev-vdW-DF2 was 30% off, mostly too low, and misses). Without Au and Ag r²SCAN+rVV10's error is 32%, which would miss. The 31 on bare oxides and graphite were 18% off, which passes (rev-vdW-DF2 was 29% off, and misses). The 20 prefactors of desorption were 1.5 decades off, mostly too high, which only just passes, but is no better than guessing one value for all. The 16 free-energy barriers to a first reaction on metals were 26% off, mostly too low, which misses (rev-vdW-DF2 was 26% off, mostly too low, and misses). The 14 free-energy barriers to a layer's decomposition on metals were 51% off, mostly too high, which misses, and is no better than guessing one value for all (rev-vdW-DF2 was 50% off, and misses). The worst was four times too high, in a perfect layer that left its fragments no free site, and 3 more layers gave no value. The 10 chances that a precursor reacts at a collision were 4.2 decades off, too high in 8, which misses, and is no better than guessing one value for all (rev-vdW-DF2 was 4.0 decades off, too high in 8, and misses). About half of those references are our estimates from the dose that saturates a face, whereas the calculation is for its best site. The 12 chances that H₂ or CH₄ reacts at a collision with a metal were 1.6 decades off, too high in 12, which passes (rev-vdW-DF2 was 1.0 decades off, too high in 10, and passes). The 43 full layers' densities were 27% off, which misses. On metals the outcome was right for 42 of 43 molecules that react on heating, and 18 of 27 that leave whole, which misses. Another 5 of its slowest cases hadn't ended. No rate was checked for a precursor of Mo, Ru or Hf, on a native oxide, or for any precursor on a layer.", "The layer is one packing in a small periodic cell, on an ideal slab, and a missing molecule repeats in every cell. A real layer has a range of gaps, and boundaries and dirt, and can spread aside to make room. A co-reactant can also change it, as by hydrolysing a silane's remaining ligands. So these numbers don't say whether a real film grows. No barrier in a layer has been checked against a measurement.", "Forty cases on layers were searched again, from another seed and with twice the effort. In r²SCAN+rVV10, 76 bound states moved by 0.06 eV on average (5% of the binding), and three were lower by 0.2 to 0.9 eV. 126 reactions' tops moved by 0.15 eV (13% of their mean distance from the gas's level): 12 were lower by 0.2 to 1.3 eV, and 14 higher by 0.2 to 1.0. So the fastest rate at 250 °C moved over a hundredfold on 17 of 75 faces. Both searches share their potentials and their rules for sites, and can miss the same path.", "Outside the rates, energies are electronic ones, extrapolated to no smearing, with no zero-point, thermal or entropy terms and no spin–orbit coupling. They hold for this slab and coverage, and the slab's size wasn't varied for this case.", "These are calculated steps on ideal slabs, and no forecast of whether or where a film grows, even where the methods agree. A rule that we built on such steps called 22 of 50 published cases of selective deposition rightly (44%), where always saying “no selectivity” gets 25."], "on_the_layer_with_one_molecule_missing": {"the_layer_alone": {"room_above_the_roomiest_site_Å": 4.4, "work_function_eV": 3.23, "dipole_e_Å": 1.4}, "binding": {"value": {"quantity": "adsorption energy of the whole precursor, which is negative where it binds", "eV": {"r²SCAN+rVV10": -5.57, "optB88-vdW": -5.07, "rev-vdW-DF2": -5.04}, "agreement": "The slab's 3 methods with dispersion agree on the sign, and span 0.53 eV, or 10% of r²SCAN+rVV10's value."}, "held_by": "bonding of its Mo to the face's Mo, bonding of its O to the face's Mo and bonding of its Cl to the face's Mo", "shortest_distances_Å": {"its Mo to the face's Mo": 2.47}, "height_of_its_Mo_above_the_undisturbed_layer's_highest_heavy_atom_Å": -2.9, "bader_charge_of_the_bound_molecule_e": -2.63}, "reactions": [{"sort": "scission of its Mo–Cl bond", "equation": "MoO₂Cl₂ → MoO₂Cl* + Cl*", "outcome": "No barrier to the change of bonds was calculated, since in the learned potential this path's top lay over 0.4 eV under the gas, and the precursor didn't stay whole at its start.", "values": [{"quantity": "reaction energy with all the products on the surface, from the layer and the gas apart", "eV": {"r²SCAN+rVV10": -5.44, "optB88-vdW": -4.96, "rev-vdW-DF2": -4.91}, "agreement": "The slab's 3 methods with dispersion agree on the sign, and span 0.53 eV, or 10% of r²SCAN+rVV10's value."}], "states": [{"state": "the products on the surface", "energy_eV": -5.44, "lengths_Å": {"Mo131–Cl135": 3.8, "Mo131–Mo73": 4.04, "Cl135–Mo78": 5.71}, "height_of_its_Mo_above_the_undisturbed_layer's_highest_heavy_atom_Å": -2.8, "bonded_neighbours_Å": {"Mo73": "O132 2.12, 10 Mo at 2.66 to 3.18", "Mo78": "C90 2.35, 10 Mo at 2.62 to 3.19", "Mo131": "O133 1.92, O132 2.02, Cl134 2.32, Mo68 2.35, Mo69 2.65, Mo72 3.09, Mo87 3.33", "Cl135": "Mo71 2.53, Mo76 2.59, Mo72 2.62"}, "bader_charges_e": {"Mo73": 0.24, "Mo78": 0.15, "Mo131": 1.23, "Cl135": -0.67}, "work_function_eV": 3.56, "dipole_e_Å": 1.11}]}], "not_searched": ["No further reaction was searched, since in the learned potential the precursor reacts freely with the face itself."], "note_on_the_rates": "The bound precursor hardly leaves at these temperatures, so its metal is taken up however slowly it then reacts.", "rates": {"celsius": [250, 400, 550], "gas_pressure_Pa": 10, "log10_collisions_with_a_site_per_second": [4.2, 4.2, 4.1], "the_whole_molecule": {"vibrations": "estimated", "entropy_of_adsorption_J_per_mol_K_at_400_C_and_1_bar": -196, "desorption": {"log10_prefactor_per_second_at_400_C": 18.2, "arrhenius_activation_energy_eV_at_400_C": {"r²SCAN+rVV10": 5.46, "rev-vdW-DF2": 4.93, "optB88-vdW": 4.95}, "log10_rate_constant_per_second": {"r²SCAN+rVV10": [-34.4, -22.7, -15.3], "rev-vdW-DF2": [-29.3, -18.7, -12.0], "optB88-vdW": [-29.6, -18.9, -12.2], "spread": [5.1, 4.0, 3.3]}}, "log10_share_of_sites_taken_if_it_did_not_react": {"r²SCAN+rVV10": [0.0, 0.0, 0.0], "rev-vdW-DF2": [0.0, 0.0, 0.0], "optB88-vdW": [0.0, 0.0, 0.0], "spread": [0.0, 0.0, 0.0]}}, "reactions": [{"equation": "MoO₂Cl₂ → MoO₂Cl* + Cl*", "note": "No barrier was found on the path to its product. By r²SCAN+rVV10 at 250 °C its product mostly falls back, so its rate rests on the assumed further step, and would be higher if that is quicker, as when its parts move apart on the metal or one of them desorbs.", "vibrations": "from the clean face and estimated", "log10_rate_of_first_reaching_its_product_per_site_per_second": {"r²SCAN+rVV10": [4.2, 4.2, 4.1], "rev-vdW-DF2": [4.2, 4.2, 4.1], "optB88-vdW": [4.2, 4.2, 4.1], "spread": [0.0, 0.0, 0.0]}, "log10_rate_per_site_per_second": {"r²SCAN+rVV10": [-1.2, -1.0, -0.8], "rev-vdW-DF2": [-1.2, -0.9, -0.8], "optB88-vdW": [-1.1, -0.8, -0.7], "spread": [0.1, 0.2, 0.1]}}]}}, "run_times": ["annealing of the layer with the learned potential PET-MAD and D3(BJ), 2 runs (130 to 151 atoms): 316 to 1,218 s each on 16 vCPUs (AMD EPYC, Intel Xeon).", "search for the precursor's poses on the layer with the learned potential PET-MAD and D3(BJ), 2 runs (135 to 156 atoms): 650 to 838 s each on 16 vCPUs (Intel Xeon).", "search for the precursor's reaction in the layer with the learned potential PET-MAD and D3(BJ), 2 runs (135 to 156 atoms): 1,937 to 3,838 s each on 16 vCPUs (AMD EPYC, Intel Xeon).", "r²SCAN+rVV10 relaxation of a molecule in the DFT code, with the learned potential PET-MAD choosing the steps (5 atoms): 22 s on 8 vCPUs (AMD EPYC).", "r²SCAN+rVV10 single point of a molecule in the DFT code, with a search for lower electronic states (5 atoms): 33 s on 8 vCPUs (AMD EPYC).", "r²SCAN+rVV10 relaxation, with the learned potential PET-MAD choosing the steps, 11 runs (130 to 156 atoms): 107 to 447 s each on 16 vCPUs (AMD EPYC).", "anneals by molecular dynamics, and relaxations with a learned potential, and not DFT, 2 runs (135 to 156 atoms): 132 to 140 s each on one shared H100.", "r²SCAN+rVV10 single point, with a search for lower electronic states, 6 runs (130 to 156 atoms): 1,364 to 2,754 s each on 16 vCPUs (AMD EPYC, Intel Xeon).", "r²SCAN+rVV10 relaxation, with the learned potential PET-MAD choosing the steps (156 atoms): 767 s on 32 vCPUs (AMD EPYC).", "r²SCAN+rVV10 single point, with a search for lower electronic states (156 atoms): 451 s on 32 vCPUs (AMD EPYC).", "rev-vdW-DF2 single point, with a search for lower electronic states, 5 runs (130 to 156 atoms): 606 to 897 s each on 16 vCPUs (AMD EPYC, Intel Xeon).", "optB88-vdW single point, with a search for lower electronic states, 5 runs (130 to 156 atoms): 648 to 1,146 s each on 16 vCPUs (AMD EPYC).", "rev-vdW-DF2 single point of a molecule in the DFT code, with a search for lower electronic states (5 atoms): 16 s on 8 vCPUs (AMD EPYC).", "optB88-vdW single point of a molecule in the DFT code, with a search for lower electronic states (5 atoms): 15 s on 8 vCPUs (AMD EPYC).", "rev-vdW-DF2 single point, with a search for lower electronic states (156 atoms): 265 s on 32 vCPUs (AMD EPYC).", "optB88-vdW single point, with a search for lower electronic states (156 atoms): 598 s on 32 vCPUs (AMD EPYC)."]}